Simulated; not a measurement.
{"formula": "HfVP", "space_group": "Pnma", "property": "phonon spectrum", "method": {"name": "harmonic phonons by finite displacements in r²SCAN", "program": "The DFT code for the forces and phonopy 4.13 for the interpolation, with our own scripts for the force constants and sums", "known_error": "In our tests on crystals that r²SCAN makes metals without moments, the entropy at 298 K was typically 2% from the measured one and at worst 13% too low (13 crystals), the highest optical frequency at Γ, without any longitudinal shift, typically 4% and at worst 14% (14), and the zone's boundary wasn't tested."}, "notes": ["The force constants are from frozen waves at 9 distinct wavevectors, on a superlattice that is at least 13 Å across.", "The electrons are smeared by 0.15 eV, which weakens any anomaly that comes from the Fermi surface.", "The sums over the modes are given whether or not the crystal survives to each temperature, and leave out anharmonicity, thermal expansion and the electrons' part.", "The k-points can move a metal's low modes far: in our tests a denser mesh raised one by half in one metal, and made a large imaginary one real in another.", "An instability that the Fermi surface causes between the calculated wavevectors could be missed, as could a weak one to a uniform strain.", "The Debye temperature is that of a Debye spectrum with the same mean frequency, and can lie far from the usual one, which rests on the sound waves.", "The dispersion's lines are in the reciprocal axes of the conventional cell, and run from Γ up to the wave that doubles the primitive cell. A point with * is interpolated, which is least sure for the lowest branches, and can make a real mode imaginary.", "Wavevectors q are in the reciprocal axes of the conventional cell.", "The values leave out spin–orbit coupling."], "structure": {"cell": {"a": 6.556, "b": 3.468, "c": 7.838}, "sites": [["Hf", "4c", 0.0411, 0.25, 0.1684], ["V", "4c", 0.13, 0.25, 0.5577], ["P", "4c", 0.2601, 0.25, 0.8619]], "relaxed_in": "r²SCAN", "starting_structure": "a calculated one from the Materials Project"}, "values": {"has_imaginary_modes": false, "highest_frequency_cm-1": 415, "optical_frequencies_at_gamma_cm-1": [100, 118, 118, 134, 134, 134, 137, 148, 153, 193, 200, 207, 221, 231, 236, 243, 252, 266, 269, 271, 292, 329, 344, 355, 360, 371, 374, 377, 377, 388, 390, 408, 408], "frequencies_at_zone_boundary_cm-1": {"q = (0, 0, 1/2)": [66, 66, 78, 78, 109, 109, 130, 130, 138, 138, 143, 143, 197, 197, 208, 208, 230, 230, 253, 253, 264, 264, 279, 279, 340, 340, 362, 362, 374, 374, 382, 382, 382, 382, 403, 403], "q = (1/2, 0, 0)": [80, 80, 97, 97, 118, 118, 123, 123, 135, 135, 144, 144, 199, 199, 205, 205, 226, 226, 253, 253, 287, 287, 296, 296, 333, 333, 363, 363, 368, 368, 378, 378, 384, 384, 406, 406], "q = (1/2, 0, 1/2)": [97, 97, 113, 113, 116, 116, 122, 122, 130, 130, 131, 131, 194, 194, 204, 204, 249, 249, 253, 253, 258, 258, 293, 293, 338, 338, 363, 363, 377, 377, 379, 379, 383, 383, 397, 397], "q = (0, 1/2, 1/2)": [124, 124, 127, 127, 134, 134, 134, 134, 145, 145, 150, 150, 191, 191, 214, 214, 244, 244, 266, 266, 280, 280, 282, 282, 339, 339, 345, 345, 374, 374, 387, 387, 411, 411, 414, 414], "q = (0, 1/2, 0)": [124, 124, 129, 129, 133, 133, 138, 138, 139, 139, 154, 154, 191, 191, 213, 213, 244, 244, 264, 264, 286, 286, 286, 286, 340, 340, 346, 346, 374, 374, 385, 385, 410, 410, 415, 415], "q = (1/2, 1/2, 1/2)": [124, 124, 124, 124, 136, 136, 136, 136, 146, 146, 146, 146, 200, 200, 200, 200, 257, 257, 257, 257, 286, 286, 286, 286, 342, 342, 342, 342, 382, 382, 382, 382, 413, 413, 413, 413], "q = (1/2, 1/2, 0)": [128, 128, 128, 128, 134, 134, 134, 134, 147, 147, 147, 147, 200, 200, 200, 200, 255, 255, 255, 255, 289, 289, 289, 289, 342, 342, 342, 342, 381, 381, 381, 381, 413, 413, 413, 413]}, "dispersion_cm-1": {"(ζ, 0, 0)": {"ζ = 0": [0, 0, 0, 100, 118, 118, 134, 134, 134, 137, 148, 153, 193, 200, 207, 221, 231, 236, 243, 252, 266, 269, 271, 292, 329, 344, 355, 360, 371, 374, 377, 377, 388, 390, 408, 408], "ζ = 1/4*": [43, 52, 73, 104, 110, 123, 128, 131, 132, 138, 144, 152, 194, 199, 205, 216, 229, 230, 248, 253, 278, 280, 281, 295, 329, 341, 356, 361, 368, 375, 377, 379, 382, 387, 407, 407], "ζ = 1/2": [80, 80, 97, 97, 118, 118, 123, 123, 135, 135, 144, 144, 199, 199, 205, 205, 226, 226, 253, 253, 287, 287, 296, 296, 333, 333, 363, 363, 368, 368, 378, 378, 384, 384, 406, 406]}, "(0, ζ, 0)": {"ζ = 0": [0, 0, 0, 100, 118, 118, 134, 134, 134, 137, 148, 153, 193, 200, 207, 221, 231, 236, 243, 252, 266, 269, 271, 292, 329, 344, 355, 360, 371, 374, 377, 377, 388, 390, 408, 408], "ζ = 1/4*": [85, 92, 114, 116, 122, 127, 130, 136, 136, 141, 146, 147, 193, 203, 204, 208, 234, 242, 250, 255, 273, 274, 274, 297, 336, 338, 352, 356, 372, 384, 385, 389, 396, 397, 398, 410], "ζ = 1/2": [124, 124, 129, 129, 133, 133, 138, 138, 139, 139, 154, 154, 191, 191, 213, 213, 244, 244, 264, 264, 286, 286, 286, 286, 340, 340, 346, 346, 374, 374, 385, 385, 410, 410, 415, 415]}, "(0, 0, ζ)": {"ζ = 0": [0, 0, 0, 100, 118, 118, 134, 134, 134, 137, 148, 153, 193, 200, 207, 221, 231, 236, 243, 252, 266, 269, 271, 292, 329, 344, 355, 360, 371, 374, 377, 377, 388, 390, 408, 408], "ζ = 1/4*": [35, 40, 63, 90, 106, 119, 132, 134, 136, 139, 147, 147, 193, 202, 205, 217, 220, 247, 252, 252, 254, 270, 271, 289, 330, 351, 354, 361, 372, 374, 376, 378, 387, 394, 397, 410], "ζ = 1/2": [66, 66, 78, 78, 109, 109, 130, 130, 138, 138, 143, 143, 197, 197, 208, 208, 230, 230, 253, 253, 264, 264, 279, 279, 340, 340, 362, 362, 374, 374, 382, 382, 382, 382, 403, 403]}}, "density_of_states": {"bin_width_cm-1": 25, "percent_of_modes": [0, 0, 1, 3, 9, 20, 1, 5, 7, 6, 8, 8, 0, 8, 6, 12, 7]}, "mean_frequency_cm-1": 248, "mean_frequency_by_element_cm-1": {"Hf": 137, "V": 265, "P": 343}, "debye_temperature_of_the_mean_frequency_K": 476, "widest_gap_cm-1": 34, "branch_groups": [{"branches": 12, "range_cm-1": [0, 154], "kinetic_energy_percent": {"Hf": 92}}, {"branches": 12, "range_cm-1": [188, 300], "kinetic_energy_percent": {"V": 77, "P": 17}}, {"branches": 12, "range_cm-1": [328, 415], "kinetic_energy_percent": {"P": 79, "V": 19}}], "zero_point_energy_meV_per_atom": 46.1, "vibrational_free_energy_meV_per_atom": {"50 K": 46, "100 K": 44, "200 K": 32, "298 K": 11, "600 K": -95, "1000 K": -293}, "vibrational_entropy_J_per_K_mol_atoms": {"50 K": 1.4, "100 K": 6.2, "200 K": 16.6, "298 K": 24.8, "600 K": 41.0, "1000 K": 53.5}, "isochoric_heat_capacity_J_per_K_mol_atoms": {"50 K": 3.7, "100 K": 10.8, "200 K": 18.9, "298 K": 21.8, "600 K": 24.1, "1000 K": 24.6}, "isochoric_specific_heat_at_298_K_J_per_g_K": 0.252, "mean_on_site_force_constant_N_per_m": {"Hf": 218, "V": 226, "P": 224}, "rms_displacement_along_one_axis_at_298_K_Å": {"Hf": 0.054, "V": 0.056, "P": 0.059}, "rms_displacement_along_one_axis_at_0_K_Å": {"Hf": 0.027, "V": 0.037, "P": 0.042}, "rms_displacement_by_axis_at_298_K_Å": {"Hf": {"a": 0.055, "b": 0.053, "c": 0.054}, "V": {"a": 0.055, "b": 0.062, "c": 0.052}, "P": {"a": 0.059, "b": 0.056, "c": 0.062}}}, "ground_state": {"method": "r²SCAN", "program": "dft", "energy_above_hull_meV_per_atom": 0, "magnetic_order": "none"}, "notes_on_the_results": {"notes": ["The zone's boundary is listed only where a wave doubles the cell. The softest mode there has 77% of its kinetic energy on Hf and 13% on V, and moves the atoms mostly along a. Hf moves furthest."]}, "run_times": {"this_property": ["r²SCAN single point, 69 runs: from 25 s (12 atoms, 512 k-points) to 7.4 min (48 atoms, 128 k-points) on 16 vCPUs, summing to 3.0 h.", "phonopy, phonon spectrum and thermal properties from given force constants (12 atoms): 1 s on 4 vCPUs (Intel Xeon).", "phonopy, phonon density of states from given force constants (12 atoms): 2 s on 4 vCPUs (Intel Xeon).", "phonopy, phonon dispersion from given force constants (12 atoms): 1 s on 4 vCPUs (Intel Xeon).", "Together these used 48 vCPU-hours."]}}